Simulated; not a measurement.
{"formula": "AgPdSbO4", "space_group": "Imma", "property": "electric field gradients and quadrupole couplings", "method": {"name": "r²SCAN", "program": "dft", "known_error": "In our tests on 74 crystals, 83 quadrupole couplings of various elements lay typically 10% from the measured ones, and within 25% four times in five, though small ones can be far off."}, "notes": ["The gradients are for atoms at rest. Vzz is the tensor's principal value of largest size. A coupling is the size of eQVzz/h, for the isotope's tabulated quadrupole moment Q (Stone, IAEA, INDC(NDS)-0833, 2021). A site's number counts its element's sites in the structure's order.", "Spin–orbit coupling is left out, which can move the gradients at and beside Sb. In our tests it moved some heavy elements' by next to nothing, and Bi's in Bi₂Se₃ by over half.", "The remaining notes are on the crystal's structure and ground state.", "r²SCAN puts Cu's and Ag's filled d levels too high, so such a compound's gap is typically 0.8 to 1.5 eV too narrow, and can close."], "caution": "Some of these results are doubtful; see the notes after them.", "structure": {"cell": {"a": 5.742, "b": 6.08, "c": 10.88}, "sites": [["Ag", "4e", 0, 0.25, 0.6733], ["Pd", "4c", 0.25, 0.25, 0.25], ["Sb", "4a", 0, 0, 0], ["O", "8h", 0, 0.037, 0.1857], ["O", "8i", 0.2264, 0.25, 0.9849]], "relaxed_in": "r²SCAN", "starting_structure": "a calculated one from the Alexandria database"}, "values": {"sites": {"Ag": {"Vzz_1e21_V_per_m2": -6.98, "asymmetry": 0.0}, "Pd": {"Vzz_1e21_V_per_m2": null}, "Sb": {"Vzz_1e21_V_per_m2": -9.15, "asymmetry": 0.34, "Vzz_axis": "along b", "isotope": "121Sb", "quadrupole_coupling_size_MHz": 120, "highest_NQR_line_MHz": 35.2}, "O1": {"Vzz_1e21_V_per_m2": -6.2, "asymmetry": 0.91, "isotope": "17O", "quadrupole_coupling_size_MHz": 3.84, "highest_NQR_line_MHz": 1.03}, "O2": {"Vzz_1e21_V_per_m2": -9.86, "asymmetry": 0.89, "isotope": "17O", "quadrupole_coupling_size_MHz": 6.1, "highest_NQR_line_MHz": 1.64}}}, "ground_state": {"method": "r²SCAN", "program": "dft", "energy_above_hull_meV_per_atom": 100, "magnetic_order": "none"}, "notes_on_the_results": {"notes": ["In 10²¹ V/m², Vzz comes out as −23.2 (asymmetry 0.35) at Pd. That isn't given as a value, since it's what is left of large parts that cancel, on which our codes have disagreed.", "By Löwdin's projections, Sb's p orbital along the axis of Vzz holds 0.60 electrons, and the two across it 0.59 each on average. These counts move charge from anions to cations, so they compare only between sites with like neighbours, and to about 0.03 electron. In our tests an imbalance of under 0.2 electron followed the gradient poorly.", "Where the asymmetry is near 1, Vzz's sign and axis say little."]}, "run_times": {"this_property": ["r²SCAN single point with electric field gradients (14 atoms, 200 k-points): 18 s on 4 vCPUs (AMD EPYC).", "r²SCAN single point (14 atoms, 200 k-points): 17 s on 4 vCPUs (AMD EPYC).", "Together these used 2.3 vCPU-minutes."]}}